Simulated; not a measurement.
{"defect": "Ti in place of Si", "passivant": "H", "place": "3.5 Å into the Si from interface 1, Si(001) under SiO₂", "stack": "SiO₂ on Si(001)", "series": ["H beside an impurity on one Si site of Si (at Si102) in a stack of SiO₂ on Si(001), by the impurity"], "model": "The clean cell has 258 atoms and is 12.2 × 12.2 Å in the plane. It repeats 18 Å of Si and 12 Å of amorphous SiO₂, with no vacuum. In the plane the Si has r²SCAN's lattice constant (a = 5.444 Å). The film is one small, fully bonded network of about 2.3 g/cm³, which stands in for the glass. The channel's atoms with one, two and three bonds to O number 2, 6 and 2 at interface 1, and 4, 5 and 2 at interface 2. The cell is one of 48 networks that were annealed by switching bonds under a model of springs, with six H atoms on chosen sorts of site. The learned potential PET-MAD relaxed the lowest, and r²SCAN chose among eight for a low energy, a clean gap, a small field in the channel and a usual density. The cell was aged until 47 anneals and pushes with PET-MAD proposed nothing that r²SCAN put 0.01 eV lower. r²SCAN then relaxed its atoms and its period. A real interface has many local structures, and this is only one.", "method": "Plane-wave PAW DFT in our DFT code, with waves that fade out about a cutoff of 510 eV and end at 561, the one k-point (¼, ¼, ¼) and 0.01 eV of Gaussian smearing. The meta-GGA r²SCAN and the screened hybrid HSE06 each relaxed all the atoms, at a fixed lattice. The learned potential PET-MAD, which knows no charge, relaxed 48 starts of the bare defect and 72 with the passivant, and proposed their forms. Rough neutral single points, and then the relaxed states' orbitals, suggested which charges could be stable with the Fermi level between about -0.3 and 1.4 eV on HSE06's scale below. No charge past ±4 was tried, nor past ±2 in a cell that differs from the clean one only by an O atom or an added H. r²SCAN relaxed the likeliest forms, and any that were built by rule, with the charge +2, +1, 0, −1, −2, −3 or −4 when bare and +4, +3, +2, +1, 0, −1, −2, −3 or −4 with the passivant. In each charge that the bare defect or the passivated one held, it also relaxed any new form among the lowest two that another learned potential found from those forms and 32 or more distortions. For the bare and the passivated defect that search had two rounds, whose starts and forms are counted together, repeats included. The second had more and other distortions, and handed up to twice as many forms to r²SCAN. The search also started again from lower forms that other searches of this cell had reached. HSE06 relaxed the lowest of them, and further starts. Each charge's lowest state was then solved again with a free spin and a search for lower electronic states. A charge counts only if it stays at the defect, and its periodic images are removed by this study's own solution of Komsa and Pasquarello's model for layered dielectrics. The single points are only of the charges that HSE06 holds. So small a cell can't show a shallow level. A layer's band edges are calculated apart, in the same functional on a k-mesh, and lined up by the potential at its inner atoms. They are the bulk material's, and lack a thin layer's confinement, though a monolayer's are those of the lone sheet. A crystal's have r²SCAN's shift from spin–orbit coupling, which nothing else has, and a glass's lie in the tails of its bands. No energy has vibrations or temperature.", "known_errors": "Against 10 measured activation energies of H₂'s reaction with dangling bonds and of the H's loss, with zero-point terms, HSE06 was 0.35 eV off on average (16% of their size). That missed our marks, but beat predicting no change between like cases. The others' mean misses were: HISS 0.36 eV (17%), r²SCAN 0.39 eV (18%). At the Si and Ge of a channel, its barriers counted from H₂ in the gas were on average 0.33 eV too low (21%), and its energies to free an H atom 0.48 eV too high (18%). Some of the measured barriers count from H₂ dissolved in the oxide, which could move that first error by 0.1 eV (6%) either way. Those are all in Si, SiGe, SiC or SiO₂, and no other material's, passivant's or step's energy was checked. r²SCAN's anharmonic X–H stretches were on average 2.6% from 12 measured ones, some of them on free surfaces. That failed our check, as it did no better between like cases than predicting no change. Against 10 measured levels of dangling bonds at Si and SiC under SiO₂, HSE06 was 0.58 eV off on average (28% of the gap). That failed our check, as it did no better between like cases than predicting no change. On Si its +1/0 levels were on average 0.31 eV too low (28%), and its 0/−1 levels 0.13 eV too high (12%). On SiC those of a C adatom over a second-layer C, which may not be the measured centre, were 2.01 eV too high (62%). Against 46 measured levels of main-group defects in bulk crystals, placed in the middle of such stacks' channels, HSE06 gave a value for 43, and was 0.13 eV off on average (7% of the gap). That missed our marks, but beat predicting no change between like cases. Against 24 measured levels of transition metals placed likewise, HSE06 was 0.18 eV off on average (13% of the gap). That passed our check. Against 9 measured levels in insulators, which are less surely assigned, HSE06 gave a value for 7, and was 0.54 eV off on average (8% of the insulator's calculated gap), mostly too low. That missed our marks, but beat predicting no change between like cases. Against 36 measured valence offsets at insulators, HSE06 was 0.73 eV off on average (36% of their size), mostly too low. That missed our marks, but beat predicting no change between like cases. HSE06's isotropic hyperfine couplings were a median of 22% from 9 measured ones. That missed our marks, but beat predicting no change between like cases. This stack's HSE06 barrier for holes from Si into amorphous SiO₂, as a mean over its interfaces, is 0.74 eV (17%) under the median of 4 laboratories' measurements. This stack's HSE06 barrier for electrons from the valence edge of Si into amorphous SiO₂, as a mean over its interfaces, is 0.49 eV (12%) under the median of 2 laboratories' measurements. A 4×4 k-mesh moved r²SCAN's formation energies of seven defects by up to 0.03 eV (about 1%) in a stack on Si that is 12 Å wide, and a Si vacancy's by 0.18 eV (about 5%) in one of 11 Å. The search for forms had one round unless the method says two, and it can miss a lower one, above all in a glass. After one round, a harder search put some charge over 0.1 eV lower in r²SCAN in 18 of 70 random defects, by 0.55 eV on average (19% of those formation energies) and up to 1.3. After two, a third round did so in 8 of 50 others, by 0.47 eV on average (23% of those formation energies) and up to 1.0. A state with fewer than two unpaired electrons had our DFT code's light search for lower electronic states, and its standard one lowered none of 180 such states. In 139 defects, VASP's r²SCAN levels on the same structures differed by 0.02 eV on average (0.8% of the first layer's HSE06 gap). In 73 cases drawn at random, a wider search from another seed found a passivated form over 0.1 eV lower in r²SCAN for 21, by up to 3.44 eV (74% of its binding energy). In 69 cases, VASP's r²SCAN binding energy on the same structures differed by 0.03 eV on average (0.5%).", "notes": ["In HSE06's charge +1 and 0 the passivant isn't bonded to Ti259, as it is in the rest. A level between the two sorts moves the passivant, which may have a barrier.", "The lone interstitial: In HSE06's charge +1 it brings the new bonds Si79–H259 and Si81–H259. In HSE06's charge −1 it brings the new bond Si79–H259.", "Where a charge has rebonded, that goes into its binding and reaction energies too.", "Bare: In HSE06's charge +1 every held start rebonded, so that the defect left the site at which it was made, or spread into the glass. A level to a charge that stayed includes that rearrangement, which needn't be undone when the carrier returns.", "Bare: In HSE06 these atoms have left their sites in the clean stack, by up to 2.5 Å: in charge 0, Ti259 and Si114. The energies and levels of such a charge include that rearrangement.", "Bare: In charge 0 the atoms ended in different forms in HSE06 and r²SCAN, so part of their difference is one of structure.", "Bare: At a level outside the gap of Si, one of the two charges would in time give its carrier to those bands. It stays at the defect here, since this thin cell's gap is wider or its own atoms hold it.", "With the passivant: In HSE06 these atoms have left their sites in the clean stack, by up to 2.0 Å: in charge +1 and 0, Ti259. The energies and levels of such a charge include that rearrangement.", "The interstitial H that some binding energies count from isn't at the named place in every charge. In HSE06 its charge −1 lies 8.9 Å into the Si."], "conventions": "Edges, levels and orbitals count from each functional's own valence edge of Si, where that layer comes nearest to the bare defect, though a lone interstitial inside that layer counts from the edge at its own place. A built-in field makes that edge vary with depth, which moves any energy that changes the charge. A binding energy is what it takes to remove the passivant, and a reaction energy is negative where passivation gives energy off. An energy at an edge or at mid-gap has the Fermi level there in Si, and each defect in its lowest held charge. Atoms keep their numbers in the clean stack, added ones follow those, and z runs across the layers. Each near atom is at its periodic image nearest the defect, so a bond may cross the cell's edge. An IAO charge is an atom's charge in our DFT code's intrinsic atomic orbitals.", "band_edges_eV": {"HSE06": {"Si": {"valence": 0.0, "conduction": 1.13}, "amorphous SiO₂": {"valence": -3.61, "conduction": 3.86}}, "HISS": {"Si": {"valence": 0.0, "conduction": 1.41}, "amorphous SiO₂": {"valence": -4.11, "conduction": 4.44}}, "TASK": {"Si": {"valence": 0.0, "conduction": 1.0}, "amorphous SiO₂": {"valence": -3.4, "conduction": 5.09}}, "r²SCAN": {"Si": {"valence": 0.0, "conduction": 0.76}, "amorphous SiO₂": {"valence": -3.02, "conduction": 3.34}}, "G₀W₀ from HSE06, in the bulk crystal, on HSE06's scale, with no like correction to the defect's levels": {"known_error": "G₀W₀'s edges aren't shown to be better than the hybrids'. It has no vertex terms or vibrations, its gap of Si is 1.41 eV, or 26% over the 1.12 measured at room temperature, and a start from r²SCAN made seven crystals' gaps 6 to 15% narrower.", "Si": {"valence": -0.55, "conduction": 0.86}}}, "binding_energy_eV": {"against a free H atom": {"with both in charge +1": {"HSE06": 2.7, "HISS": 2.87, "r²SCAN": 2.8}, "with both in charge 0": {"HSE06": 2.31, "HISS": 2.76, "r²SCAN": 2.31}, "with both in charge −1": {"HSE06": 2.2, "HISS": 2.0, "r²SCAN": 2.36}, "at the valence edge": {"HSE06": 2.63, "HISS": 2.87, "r²SCAN": 2.56}, "at mid-gap": {"HSE06": 2.31, "HISS": 2.54, "r²SCAN": 2.31}, "at the conduction edge": {"HSE06": 2.2, "HISS": 2.0, "r²SCAN": 2.36}}, "against interstitial H, as found at one place 7.1 Å into the Si": {"at the valence edge, where HSE06 gives that the charge +1": {"HSE06": 1.22, "r²SCAN": 1.28}, "at mid-gap, where HSE06 gives that the charge +1": {"HSE06": 1.47, "r²SCAN": 1.4}, "at the conduction edge, where HSE06 gives that the charge −1": {"HSE06": 1.26, "r²SCAN": 1.46}}}, "reaction_energy_at_mid-gap_eV": {"exchanging atoms with H₂ molecules": {"HSE06": -0.05, "HISS": -0.28, "r²SCAN": 0.02}}, "effect on the gap of Si": {"bare, it has a deep level in the gap; with the passivant, it has a deep level in the gap": ["HSE06", "TASK", "r²SCAN"], "bare, it has a deep level in the gap, with a charge that has rebonded; with the passivant, it has a deep level in the gap": ["HISS"]}, "lowest_held_charges_as_the_Fermi_level_rises_through_that_gap": {"bare": {"HSE06": ["0", "−1"], "HISS": ["+1", "0", "−1"], "TASK": ["0", "−1"], "r²SCAN": ["0", "−1"]}, "passivated": {"HSE06": ["+1", "0", "−1"], "HISS": ["+1", "0", "−1"], "TASK": ["+1", "0", "−1"], "r²SCAN": ["+1", "0", "−1"]}}, "charge_transition_levels_eV": {"bare": {"+1/0": {"HSE06": -0.07, "HISS": 0.12, "TASK": -0.28, "r²SCAN": -0.24}, "0/−1": {"HSE06": 0.82, "HISS": 0.48, "TASK": 0.34, "r²SCAN": 0.66}}, "passivated": {"+1/0": {"HSE06": 0.31, "HISS": 0.23, "TASK": 0.29, "r²SCAN": 0.25}, "0/−1": {"HSE06": 0.93, "HISS": 1.24, "TASK": 0.56, "r²SCAN": 0.61}}}, "agreement_of_the_functionals": {"spread_of_the_binding_energy_at_mid-gap": "0.23 eV, or 10% of HSE06's binding energy", "all_give_the_reaction_with_the_elements_one_sign": false}, "bare_at_mid-gap_in_HSE06": [{"charge": "0", "net_spin_moment_mu_B": 0, "atoms": [{"atom": "Ti259", "bonds_angstrom": {"Si121": 2.439, "Si91": 2.479, "Si119": 2.487, "Si104": 2.528, "Si114": 2.612, "Si93": 2.618, "Si109": 2.92, "Si110": 2.929, "Si81": 2.985}, "iao_charge": 0.54}, {"atom": "Si104", "bonds_angstrom": {"Si95": 2.365, "Si113": 2.393, "Si93": 2.458, "Ti259": 2.528}, "bond_angles_degrees": [63.3, 101.7, 105.1, 107.1, 123.9, 128.8], "iao_charge": -0.14, "iao_charge_in_the_clean_stack": 0.0}, {"atom": "Si114", "bonds_angstrom": {"Si111": 2.384, "Si94": 2.418, "Si125": 2.492, "Ti259": 2.612}, "bond_angles_degrees": [102.0, 102.7, 103.3, 111.5, 115.2, 119.9], "iao_charge": -0.1, "iao_charge_in_the_clean_stack": -0.07}, {"atom": "Si121", "bonds_angstrom": {"O196": 1.63, "O189": 1.631, "Ti259": 2.439}, "bond_angles_degrees": [99.7, 116.9, 142.7], "iao_charge": 0.97, "iao_charge_in_the_clean_stack": 1.06}, {"atom": "Si119", "bonds_angstrom": {"Si129": 2.386, "Si109": 2.389, "Si110": 2.423, "Ti259": 2.487}, "bond_angles_degrees": [73.2, 73.5, 101.4, 105.4, 119.1, 167.6], "iao_charge": -0.22, "iao_charge_in_the_clean_stack": -0.18}], "new_bonds_angstrom": {"Si81–Ti259": 2.98, "Si91–Ti259": 2.48, "Si93–Ti259": 2.62, "Si94–Si114": 2.42, "Si104–Ti259": 2.53, "Si109–Ti259": 2.92, "Si110–Ti259": 2.93, "Si111–Si114": 2.38, "Si114–Ti259": 2.61, "Si119–Ti259": 2.49, "Si121–Ti259": 2.44}, "broken_bonds_angstrom": {"Si104–Si114": 3.53, "Si114–Si121": 3.1, "Si119–Si121": 2.8}, "largest_move_of_a_host_atom_angstrom": {"within 5 Å": 1.84, "beyond": 0.79}, "localised_orbitals": [{"eV": 1.31, "spin": "both", "filling": 0.0, "share_on_the_near_atoms": 0.56, "largest_shares": {"Ti259": 0.25, "Si104": 0.04, "Si93": 0.04, "Si110": 0.04}}], "included_correction_for_periodic_images_eV": 0.0}], "passivated_in_HSE06": [{"charge": "+1", "net_spin_moment_mu_B": 0, "atoms": [{"atom": "Ti259", "bonds_angstrom": {"Si94": 2.479, "Si91": 2.494, "Si114": 2.519, "Si85": 2.577, "Si81": 2.61, "Si104": 2.66, "Si93": 2.937, "Si95": 2.968, "Si74": 3.0}, "iao_charge": 0.76}, {"atom": "H260", "bonds_angstrom": {"Si111": 1.483}, "iao_charge": -0.07}], "new_bonds_angstrom": {"Si74–Ti259": 3.0, "Si81–Ti259": 2.61, "Si85–Ti259": 2.58, "Si91–Ti259": 2.49, "Si93–Ti259": 2.94, "Si94–Ti259": 2.48, "Si95–Ti259": 2.97, "Si104–Ti259": 2.66, "Si111–H260": 1.48, "Si114–Ti259": 2.52}, "largest_move_of_a_host_atom_angstrom": {"within 5 Å": 0.26, "beyond": 0.17}, "localised_orbitals": [{"eV": 0.68, "spin": "both", "filling": 0.0, "share_on_the_near_atoms": 0.69, "largest_shares": {"Ti259": 0.37}}, {"eV": 0.72, "spin": "both", "filling": 0.0, "share_on_the_near_atoms": 0.7, "largest_shares": {"Ti259": 0.37}}, {"eV": 1.15, "spin": "both", "filling": 0.0, "share_on_the_near_atoms": 0.5, "largest_shares": {"Ti259": 0.23}}], "included_correction_for_periodic_images_eV": 0.05}, {"charge": "0", "net_spin_moment_mu_B": 1, "atoms": [{"atom": "Ti259", "bonds_angstrom": {"O189": 2.196, "Si111": 2.485, "Si91": 2.546, "Si109": 2.62, "Si114": 2.664, "Si120": 2.852, "Si130": 2.999, "Si119": 3.018}, "iao_charge": 0.86}, {"atom": "H260", "bonds_angstrom": {"Si94": 1.49}, "iao_charge": -0.07}], "new_bonds_angstrom": {"Si91–Ti259": 2.55, "Si94–H260": 1.49, "Si109–Ti259": 2.62, "Si111–Ti259": 2.48, "Si114–Ti259": 2.66, "Si119–Ti259": 3.02, "Si120–Ti259": 2.85, "Si130–Ti259": 3.0, "O189–Ti259": 2.2}, "largest_move_of_a_host_atom_angstrom": {"within 5 Å": 0.32, "beyond": 0.16}, "hirshfeld_spins": {"Ti259": 0.86}, "hyperfine_couplings_MHz": [{"atom": "Si91", "isotope": "Si-29", "isotropic": 61.4, "principal_values": [54.8, 57.7, 71.7]}, {"atom": "Si111", "isotope": "Si-29", "isotropic": 52.7, "principal_values": [49.6, 51.4, 57.1]}, {"atom": "Si121", "isotope": "Si-29", "isotropic": -34.5, "principal_values": [-38.0, -33.0, -32.5]}, {"atom": "Ti259", "isotope": "Ti-47", "isotropic": 15.6, "principal_values": [-4.4, 20.3, 30.9]}], "localised_orbitals": [{"eV": -0.49, "spin": "up", "filling": 1.0, "share_on_the_near_atoms": 0.41, "largest_shares": {"Ti259": 0.23, "Si111": 0.04}}, {"eV": 1.34, "spin": "up", "filling": 0.0, "share_on_the_near_atoms": 0.66, "largest_shares": {"Ti259": 0.36}}], "included_correction_for_periodic_images_eV": 0.0, "near_atoms_angstrom": {"H260": [1.14, 0.35, -0.85], "Ti259": [-1.14, -0.35, 0.85], "Si91": [-1.35, -0.54, -1.68], "Si111": [-0.31, 1.98, 1.1], "Si114": [1.1, -1.78, 1.1], "Si94": [2.27, 0.71, -1.74], "O189": [-1.05, -0.92, 2.97], "Si109": [-3.26, -1.21, -0.42], "Si121": [-0.58, -2.49, 2.5], "Si101": [-0.88, 3.67, -0.43], "Si130": [-2.25, 1.93, 2.45], "Si90": [-2.06, 1.23, -3.05], "Si120": [-3.77, 0.74, 0.9], "Si119": [-2.57, -2.99, 1.13], "Si105": [4.05, 1.32, -0.35], "Si82": [1.6, 2.49, -3.1], "Si85": [2.82, -1.19, -3.02], "O197": [-2.19, 1.17, 3.89], "Si158": [-1.83, -0.34, 4.3]}}, {"charge": "−1", "net_spin_moment_mu_B": 0, "atoms": [{"atom": "Ti259", "bonds_angstrom": {"H260": 1.703, "Si91": 2.526, "Si114": 2.566}, "bond_angles_degrees": [115.7, 119.8, 123.2], "iao_charge": 0.83}, {"atom": "H260", "bonds_angstrom": {"Ti259": 1.703}, "iao_charge": -0.16}], "new_bonds_angstrom": {"Si91–Ti259": 2.53, "Si114–Ti259": 2.57, "Ti259–H260": 1.7}, "largest_move_of_a_host_atom_angstrom": {"within 5 Å": 0.25, "beyond": 0.36}, "localised_orbitals": [{"eV": -0.02, "spin": "both", "filling": 1.0, "share_on_the_near_atoms": 0.41, "largest_shares": {"Ti259": 0.17, "Si94": 0.07, "Si85": 0.04, "H260": 0.03}}], "included_correction_for_periodic_images_eV": 0.05}], "hydrogen's_vibrations_in_r²SCAN": {"charge": "0", "stretches_with_only_that_bond's_atoms_moving_per_cm": [{"bond": "Si94–H260", "length_angstrom": 1.487, "with_H": {"harmonic": 2140, "anharmonic_fundamental": 2038}, "with_D": {"harmonic": 1540, "anharmonic_fundamental": 1488}}], "harmonic_modes_of_its_H_with_all_other_atoms_held_per_cm": [563, 573, 2106], "their_zero_point_energy_eV": {"H": 0.201, "D": 0.142}}, "higher_forms_with_the_passivant": {"charge +1": {"HSE06": [{"eV_higher": 0.31, "net_spin_moment_mu_B": 0, "new_bonds_angstrom": {"Si91–Ti259": 2.46, "Si94–H260": 1.55, "Si109–Ti259": 2.85, "Si111–Ti259": 2.49, "Si114–Ti259": 2.53, "O189–Ti259": 2.56, "Ti259–H260": 2.07}}, {"eV_higher": 0.38, "net_spin_moment_mu_B": 0, "new_bonds_angstrom": {"Si91–Ti259": 2.45, "Si94–Ti259": 2.45, "Si101–Ti259": 3.07, "Si111–H260": 1.57, "Si114–Ti259": 2.72, "Ti259–H260": 1.85}}, {"eV_higher": 0.96, "net_spin_moment_mu_B": 0, "new_bonds_angstrom": {"Si91–Ti259": 2.53, "Si109–Ti259": 2.47, "Si111–Ti259": 2.5, "Si114–H260": 1.57, "Si119–Ti259": 3.02, "Si120–Ti259": 2.94, "O189–Ti259": 2.24, "Ti259–H260": 1.94}}], "r²SCAN": [{"eV_higher": 0.22, "net_spin_moment_mu_B": 0, "new_bonds_angstrom": {"Si91–Ti259": 2.47, "Si94–H260": 1.55, "Si109–Ti259": 2.87, "Si111–Ti259": 2.49, "Si114–Ti259": 2.53, "O189–Ti259": 2.54, "Ti259–H260": 2.06}}, {"eV_higher": 0.38, "net_spin_moment_mu_B": 0, "new_bonds_angstrom": {"Si91–Ti259": 2.45, "Si94–Ti259": 2.45, "Si101–Ti259": 3.05, "Si111–H260": 1.57, "Ti259–H260": 1.85}}, {"eV_higher": 0.42, "net_spin_moment_mu_B": 0, "new_bonds_angstrom": {"Si91–Ti259": 2.44, "Si111–Ti259": 2.49, "Si114–H260": 1.59, "Si121–Ti259": 3.1, "Ti259–H260": 1.83}}, {"eV_higher": 0.95, "net_spin_moment_mu_B": 0, "new_bonds_angstrom": {"Si91–Ti259": 2.61, "Si109–Ti259": 2.55, "Si111–H260": 1.74, "Si114–Ti259": 2.61, "Si119–Ti259": 3.0, "Si120–Ti259": 2.95, "O189–Ti259": 2.15, "Ti259–H260": 1.75}}, {"eV_higher": 1.31, "net_spin_moment_mu_B": 0, "new_bonds_angstrom": {"Si91–Ti259": 2.5, "Si94–Ti259": 2.5, "Si111–Ti259": 2.54, "Si114–Ti259": 2.57, "O189–H260": 0.99}}]}, "charge 0": {"HSE06": [{"eV_higher": 0.05, "net_spin_moment_mu_B": 1, "new_bonds_angstrom": {"Si74–Ti259": 2.98, "Si81–Ti259": 2.63, "Si85–Ti259": 2.6, "Si91–Ti259": 2.5, "Si93–Ti259": 2.95, "Si94–Ti259": 2.46, "Si95–Ti259": 2.97, "Si104–Ti259": 2.68, "Si111–H260": 1.48, "Si114–Ti259": 2.56}}, {"eV_higher": 0.12, "net_spin_moment_mu_B": 1, "new_bonds_angstrom": {"Si91–Ti259": 2.54, "Si94–Ti259": 2.51, "Si111–H260": 1.56, "Si114–Ti259": 2.54, "Ti259–H260": 1.81}}], "r²SCAN": [{"eV_higher": 0.09, "net_spin_moment_mu_B": 1, "new_bonds_angstrom": {"Si91–Ti259": 2.55, "Si94–Ti259": 2.51, "Si111–H260": 1.58, "Si114–Ti259": 2.54, "Ti259–H260": 1.8}}, {"eV_higher": 0.16, "net_spin_moment_mu_B": 1, "new_bonds_angstrom": {"Si91–Ti259": 2.49, "Si94–Ti259": 2.5, "Si111–H260": 1.59, "Si114–Ti259": 2.57, "Ti259–H260": 1.81}}, {"eV_higher": 0.21, "net_spin_moment_mu_B": 1, "new_bonds_angstrom": {"Si91–Ti259": 2.5, "Si94–H260": 1.64, "Si111–Ti259": 2.53, "Si114–Ti259": 2.54, "Ti259–H260": 1.76}}, {"eV_higher": 0.85, "net_spin_moment_mu_B": 1, "new_bonds_angstrom": {"Si91–Ti259": 2.8, "Si94–Ti259": 2.48, "Si111–Ti259": 2.42, "Si114–Ti259": 2.56, "Si122–H260": 1.82, "Ti259–H260": 1.76}}, {"eV_higher": 1.31, "net_spin_moment_mu_B": 1, "new_bonds_angstrom": {"Si91–Ti259": 2.51, "Si94–Ti259": 2.52, "Si111–Ti259": 2.55, "Si114–Ti259": 2.57, "O189–H260": 1.01}}]}, "charge −1": {"HSE06": [{"eV_higher": 0.09, "net_spin_moment_mu_B": 2, "new_bonds_angstrom": {"Si91–Ti259": 2.55, "Si94–H260": 1.49, "Si109–Ti259": 2.58, "Si111–Ti259": 2.54, "Si114–Ti259": 2.63, "Si119–Ti259": 2.92, "Si120–Ti259": 2.94, "O189–Ti259": 2.22}}], "r²SCAN": [{"eV_higher": 0.04, "net_spin_moment_mu_B": 0, "new_bonds_angstrom": {"Si91–Ti259": 2.52, "Si111–Ti259": 2.54, "Ti259–H260": 1.72}}, {"eV_higher": 0.14, "net_spin_moment_mu_B": 0, "new_bonds_angstrom": {"Si91–Ti259": 2.53, "Si94–Ti259": 2.51, "Ti259–H260": 1.71}}, {"eV_higher": 0.17, "net_spin_moment_mu_B": 2, "new_bonds_angstrom": {"Si91–Ti259": 2.54, "Si94–H260": 1.49, "Si109–Ti259": 2.57, "Si111–Ti259": 2.54, "Si114–Ti259": 2.62, "Si119–Ti259": 2.93, "Si120–Ti259": 2.95, "O189–Ti259": 2.23}}, {"eV_higher": 0.45, "net_spin_moment_mu_B": 0, "new_bonds_angstrom": {"Si74–Ti259": 2.84, "Si81–Ti259": 2.58, "Si85–Ti259": 2.54, "Si91–Ti259": 2.48, "Si93–Ti259": 2.91, "Si94–Ti259": 2.47, "Si95–Ti259": 2.93, "Si104–Ti259": 2.6, "Si111–H260": 1.48, "Si114–Ti259": 2.61}}, {"eV_higher": 0.51, "net_spin_moment_mu_B": 0, "new_bonds_angstrom": {"Si91–Ti259": 2.55, "Si94–H260": 1.49, "Si109–Ti259": 2.46, "Si111–Ti259": 2.51, "Si114–Ti259": 2.64, "Si119–Ti259": 2.88, "Si120–Ti259": 2.79, "Si130–Ti259": 3.03, "O189–Ti259": 2.17}}]}}, "charges_tried_and_not_held_with_the_passivant": {"r²SCAN": {"+4": "a hole lay in the stack's own filled states, wholly or in part", "−3": "an electron lay in the stack's own empty states, wholly or in part", "−4": "an electron lay in the stack's own empty states, wholly or in part"}}, "run_times": ["r²SCAN relaxation in our DFT code, 24 runs (258 to 259 atoms): 63 to 439 s each on 16 vCPUs (AMD EPYC, Intel Xeon).", "search of the defect's forms with the learned potential PET-MAD, 7 runs (258 to 259 atoms): 204 to 983 s each on 16 vCPUs (AMD EPYC, Intel Xeon).", "r²SCAN single point with a search for lower states in our DFT code, 4 runs (258 to 259 atoms): 106 to 151 s each on 16 vCPUs (AMD EPYC).", "r²SCAN rough single points on the proposed forms in our DFT code, 20 runs (258 to 259 atoms): 17 to 161 s each on 16 vCPUs (AMD EPYC, AMD EPYC 9755, Intel Xeon, Intel Xeon 6975P-C).", "r²SCAN relaxation in our DFT code, 138 runs (258 to 259 atoms): 11 to 40 s each on one H100.", "relaxations with a learned potential, and not DFT, 31 runs (258 to 259 atoms): 3 to 23 s each on one shared H100.", "r²SCAN single point with a search for lower states in our DFT code, 18 runs (258 to 259 atoms): 14 to 35 s each on one H100.", "HSE06 relaxation in our DFT code, 21 runs (258 to 259 atoms): 15 to 44 s each on one H100.", "HSE06 single point with a search for lower states in our DFT code, 4 runs (258 to 259 atoms): 34 to 40 s each on one H200.", "HSE06 single point with a search for lower states in our DFT code, 8 runs (258 to 259 atoms): 40 to 72 s each on one H100.", "HISS single point with a search for lower states in our DFT code, 6 runs (258 to 259 atoms): 71 to 101 s each on one H100.", "HISS single point with a search for lower states in our DFT code (258 atoms): 60 s on one H200.", "TASK single point with a search for lower states in our DFT code, 6 runs (258 to 259 atoms): 15 to 21 s each on one H100.", "TASK single point with a search for lower states in our DFT code (258 atoms): 103 s on 16 vCPUs (AMD EPYC).", "r²SCAN displacements of hydrogen in our DFT code (259 atoms): 1,768 s on 16 vCPUs (Intel Xeon 6975P-C).", "r²SCAN relaxation in our DFT code, 2 runs (259 atoms): 13 to 16 s each on one H200.", "HSE06 relaxation in our DFT code, 4 runs (259 atoms): 19 to 38 s each on one H200."]}